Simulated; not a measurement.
{"formula": "NiCr3P6Te2O24", "space_group": "P1", "property": "band gap", "method": {"name": "HSE06, without phonons or spin–orbit coupling, but for the values that name the coupling", "program": "dft", "known_error": "In our tests on 44 magnetic insulators of 3d metals, HSE06 missed the measured gap, mostly an edge of absorption, by 0.7 eV on average, and was usually too wide."}, "notes": ["The least direct gap is taken within one spin.", "That is with the moments along c, and is only an estimate, since a magnet's band edges may be other states in the two methods.", "Coordinates of k are in the reciprocal axes of the conventional cell.", "The remaining notes are on the crystal's structure and ground state.", "r²SCAN+U can choose the wrong magnetic order, or give one to a crystal that really has none."], "caution": "The crystal's structure or ground state is in some doubt; see the notes after the results.", "structure": {"cell": {"a": 8.428, "b": 8.441, "c": 8.728, "alpha": 61.32, "beta": 62.02, "gamma": 60.13}, "sites": [["Ni", "1a", 0, 0, 0], ["Cr", "1a", 0.2911, 0.3028, 0.1046], ["Cr", "1a", 0.5023, 0.5091, 0.4824], ["Cr", "1a", 0.7999, 0.7982, 0.5891], ["P", "1a", 0.1299, 0.691, 0.7733], ["P", "1a", 0.1868, 0.6121, 0.2889], ["P", "1a", 0.4138, 0.1146, 0.7849], ["P", "1a", 0.6027, 0.9144, 0.2845], ["P", "1a", 0.6921, 0.4092, 0.7754], ["P", "1a", 0.9037, 0.2018, 0.2738], ["Te", "1a", 0.1337, 0.1391, 0.5922], ["Te", "1a", 0.6603, 0.6415, 0.0678], ["O", "1a", 0.0444, 0.258, 0.2851], ["O", "1a", 0.0632, 0.9091, 0.7724], ["O", "1a", 0.1394, 0.5521, 0.9618], ["O", "1a", 0.1765, 0.7639, 0.1061], ["O", "1a", 0.258, 0.0631, 0.7721], ["O", "1a", 0.2586, 0.4065, 0.2815], ["O", "1a", 0.3222, 0.6723, 0.6264], ["O", "1a", 0.3362, 0.1469, 0.965], ["O", "1a", 0.341, 0.6211, 0.3321], ["O", "1a", 0.3995, 0.0584, 0.283], ["O", "1a", 0.4299, 0.2873, 0.6161], ["O", "1a", 0.5441, 0.3397, 0.9438], ["O", "1a", 0.5971, 0.9344, 0.7808], ["O", "1a", 0.6056, 0.7201, 0.283], ["O", "1a", 0.6182, 0.8718, 0.467], ["O", "1a", 0.6919, 0.4278, 0.5944], ["O", "1a", 0.7008, 0.3879, 0.2828], ["O", "1a", 0.7012, 0.5834, 0.7813], ["O", "1a", 0.7579, 0.9614, 0.1134], ["O", "1a", 0.8644, 0.0345, 0.4407], ["O", "1a", 0.9064, 0.2465, 0.7782], ["O", "1a", 0.9513, 0.1934, 0.0896], ["O", "1a", 0.9728, 0.694, 0.7327], ["O", "1a", 0.9979, 0.6327, 0.4451]], "relaxed_in": "r²SCAN+U (U = 2.4 eV on Ni and 1 eV on Cr)", "starting_structure": "a calculated one from the Alexandria database"}, "values": {"band_gap_eV": 2.21, "gap_type": "between opposite spins", "valence_top_at": "zone-boundary point k = (0.5, 0, 0.5)", "conduction_bottom_at": "zone-boundary point k = (0.5, 0, 0.5)", "least_direct_gap_eV": 2.65, "least_direct_gap_at": "Γ", "band_gap_with_spin_orbit_eV": 2.09, "sizes_of_the_largest_moments_within_atomic_spheres_μB": {"Cr": 2.46, "Ni": 1.69, "Te": 0.18}}, "ground_state": {"method": "r²SCAN+U", "program": "dft", "energy_above_hull_meV_per_atom": 92, "band_gap_eV": 1.35, "band_gap_with_spin_orbit_eV": 1.24, "magnetic_order": "ferrimagnetic", "kind_of_order_is_decided_in_this_method": false}, "notes_on_the_results": {"notes": ["The valence top is in the majority spin, and the conduction bottom in the other.", "The gap with spin–orbit coupling is HSE06's, less the 0.12 eV that the coupling takes from the gap in r²SCAN+U on this structure.", "The remaining notes are on the crystal's structure and ground state.", "The crystal's relaxation moved far from the starting structure.", "The crystal's relaxation began in space group R3 with 36 atoms in the primitive cell, and didn't keep that symmetry.", "The magnetic order is undecided, since the lowest states are too close to rank with confidence.", "The ground state's band edges weren't searched for again with spin–orbit coupling, so its gap with that may be too wide."]}, "run_times": {"this_property": ["HSE06 single point with band energies (36 atoms, 3×3×3 k-mesh, bands at 8 k-points, spin-polarised): 2.1 min on 32 vCPUs (AMD EPYC)."]}}